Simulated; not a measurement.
{"formula": "La6CoIn2Ga", "space_group": "R-3", "property": "magnetic ground state among collinear orders", "method": {"name": "r²SCAN", "program": "our DFT code", "known_error": "On metals of V to Ni other than oxides and halides in our tests, it told rightly whether a magnet has a net moment or is an antiferromagnet in 82 of 96, made strong magnets' net moments 14% too large on average, and gave moments to 13 of 22 that have no magnetic order. Its competing phases and elements may have used any of our builds. Put on one zero, their energies agreed within 0.13 meV per atom in nine of ten, but about one magnetic run in fifty ended in another state."}, "notes": ["The moments are spins alone, and a site's is that within a sphere whose radius is about 0.4 of its atom's shortest bond.", "r²SCAN puts the magnetic metals Cr, Fe and Co too low in energy beside many of their compounds, so one that has been made can seem unstable, most of all where that element is among its competing phases.", "Plain r²SCAN's moments in the antiferromagnetic metals that we tested were about right where the measured ones are large, but 1 to 2 μB too high where those are about 2 μB or less. Plain r²SCAN also gives moments, small or large, to many metals that have no magnetic order."], "caution": "Some of these results are doubtful; see the notes after them.", "structure": {"cell": {"a": 9.096, "c": 12.25}, "sites": [["La", "18f", 0.0031, 0.3649, 0.7377], ["Co", "3a", 0, 0, 0], ["In", "6c", 0, 0, 0.2248], ["Ga", "3b", 0, 0, 0.5]], "relaxed_in": "r²SCAN", "starting_structure": "a calculated one from the Alexandria database"}, "values": {"magnetic_order": "antiferromagnetic", "kind_of_order_is_decided_in_this_method": true, "net_moment_μB_per_formula_unit": 0.0, "site_moments_μB": {"La": [0.06, -0.06, 0.02, -0.02], "Co": [1.58, -1.58]}, "list_of_orders": [{"order": "the ground state's order (spins opposed in 2/3 of the Co–Co pairs at 6.65 Å)", "energy_meV_per_magnetic_atom": -28}, {"order": "spins opposed in all of the Co–Co pairs at 6.65 Å", "energy_meV_per_magnetic_atom": -28}, {"order": "spins opposed in 1/3 of the Co–Co pairs at 6.65 Å", "energy_meV_per_magnetic_atom": -11.9}, {"order": "parallel spins", "energy_meV_per_magnetic_atom": 0}]}, "ground_state": {"method": "r²SCAN", "program": "our DFT code", "energy_above_hull_meV_per_atom": 85}, "repeats": [{"of": "relaxation and ground state", "report": ["It gave no result. It was stopped before it finished."], "run_times": {"this_calculation": ["VASP, r²SCAN single point (10 atoms, 3×3×3 k-mesh, spin-polarised, light settings): 9.6 min on 4 vCPUs (Intel Xeon).", "The learned potential PET-OMat, finite-difference Hessian to precondition DFT's relaxation, 2 runs: 8 s (10 atoms) and 13 s (20 atoms) on 4 vCPUs (AMD EPYC).", "VASP, r²SCAN relaxation, with its SCF unconverged, 2 runs (10 atoms, 81 k-points, spin-polarised): 81 min to 2.2 h each on 16 vCPUs.", "VASP, check of an input that wasn't run, unfinished: 2 s on 16 vCPUs (Intel Xeon).", "VASP, r²SCAN relaxation, unfinished (20 atoms, 200 k-points, spin-polarised): 5.0 h on 32 vCPUs (AMD EPYC).", "Together these used 217 vCPU-hours."]}}], "notes_on_the_results": {"notes": ["By their coarse meshes of k-points, the list's energies can be several meV off.", "Spins are opposed in 2/3 of the Co–Co pairs at 6.65 Å and in 2/3 at 9.10 Å. The spins form alternating (012) layers, 4.8 Å apart. With its spins parallel, the net moment is 1.33 μB per formula unit, which counts the spin outside the spheres too.", "This is the lowest state found from five collinear starts. The list's distances and energies, per Co, are from rougher runs with fewer k-points, on the structure relaxed from parallel spins. With the two compared states relaxed and with the full k-points, this state lies 28 meV per Co below parallel spins. The list leaves out the state without moments, which lies at +245.", "In its magnetic order, a distortion strains the crystal by up to 0.2%, which is averaged out in the structure that is given."]}}